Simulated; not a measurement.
{"material": "anatase TiO₂ with 1 Sc for Ti and 1 interstitial H in 8 formula units, in the lowest arrangement found, stress-free", "wanted": "its permittivity, soft modes and gap, as a capacitor's dielectric", "series": ["anatase TiO₂ with 1 M for Ti and 1 interstitial H in 8 formula units, in the lowest arrangement found, stress-free: M changes", "anatase TiO₂ with n times 1 Sc for Ti and 1 interstitial H, in the lowest arrangement found, stress-free: the share changes", "anatase TiO₂ with 1 Sc for Ti in 8 formula units, made neutral, in the lowest arrangement found, stress-free: what makes it neutral changes"], "method": "Plane-wave PAW DFT in VASP 6.6.1 (a patched build, r10), at 0 K and without spin, in a neutral periodic cell, Ti₇ScHO₁₆. It has a cutoff of 600 eV, mostly the GW potentials, a correction for Pulay stress, and 8 k-points, moved a quarter of a step off Γ. The learned potential PET-MAD relaxed all 6 distinct arrangements of the added and missing atoms. It then searched for distortions from 190 shaken starts, and PBEsol relaxed its lowest 6 minima and went on from the lowest. The arrangements had two searches, of which the second and longer favoured symmetric ones, and replaced the first only if PBEsol put it 3 meV per formula unit lower. Each functional relaxed the atoms and the lattice itself, and went on downhill wherever a vibration at Γ was unstable, alone or with a strain, whose stiffness was taken from the learned potential. So only distortions with this cell's period were tried. Force constants are by central differences: along all 72 directions in PBEsol, and along the soft and polar ones (18 in r²SCAN+rVV10 and 21 in the LDA) in the others, with PBEsol's between the rest. Optical permittivities and Born charges are by perturbation theory, which VASP doesn't have for meta-GGAs. So each permittivity that is labelled r²SCAN+rVV10 has that functional's structure and forces, but PBEsol's optical part and Born charges on that structure. For fields of 1 MV/cm, the atoms are relaxed at fixed strain under the field's forces on their zero-field Born charges, with the symmetry that the field leaves. Gaps are on a finer mesh through Γ. A hybrid's is for the r²SCAN+rVV10 structure, as PBEsol's gap there plus the hybrid's change from it on a coarse mesh. The dielectric-dependent hybrid is PBE0 with its share of exact exchange set to 1 over PBEsol's mean optical permittivity there.", "definitions": "Permittivities are relative and at fixed strain, for one domain with classical ions at 0 K, and have no part from moving walls, hopping defects or carriers. a, b and c are the conventional axes of the ideal anatase structure, as this cell deforms them. Where it shears them, values along a, b and c are along the three perpendicular directions that lie nearest to them. A mean is a third of the trace. A numerical range is for every force constant being 0.1 eV/Å² stiffer or softer, and a permittivity is given as over a value where a direction that carries a dipole is too flat to resolve. The permittivity between two fields is the change in electric displacement over the change in field, each applied to the relaxed cell. An axis's soft mode is the lowest transverse vibration that gives at least a tenth of the ions' permittivity along it, or else the one that gives most. Where several give about a tenth, a slight change in the forces can change which that is. A negative frequency is an imaginary one. A polar distortion is one that allows a polarisation which the ions on their ideal sites wouldn't, and may be only a dopant's off-centring. Shifts are from the nearest ideal sites, less the anions' mean shift. Their polarisation has no part from the electrons, and includes that of the atoms that move around a dopant or vacancy, which isn't ferroelectricity. Space groups hold within 0.012 Å, and coordinations are Hoppe's effective ones. A cell's framework is the bonds of the cations on Ti's sites, up to 1.3 times each one's mean length. The cell counts as its phase while it keeps most of the ideal framework's bonds, gains few others, and keeps roughly its shape, so it may be tilted, distorted, or rebuilt around a dopant.", "known_errors": ["Against measurements, where the first method is judged by marks that were set beforehand. In these checks alone, a cell with any polar distortion counts as having a 1/ε of 0, since none of the measured crystals is ferroelectric.", "1/ε of rutile, anatase, SnO₂ and GeO₂ at room temperature, in r²SCAN+rVV10, PBEsol and the LDA: 7 values are off by a mean 27%, 31% and 21%, or with signs −23%, −31% and −19% (mark 20%). That misses.", "1/ε of rutile, titanates and BaZrO₃ under 50 K, in r²SCAN+rVV10, PBEsol and the LDA: 6 values are off by a mean 32%, 49% and 31%, or with signs −27%, −49% and −2.7% (mark 20%). That misses.", "1/ε between undoped oxides or their axes, in r²SCAN+rVV10, PBEsol and the LDA: 20 changes are off by 23%, 24% and 26% of their mean size (mark 50%); the sign is right in 20, 20 and 20 of 20 (mark 80%). That passes. Scored again afterwards, with each polar cell's own permittivity: 20 changes are off by 24%, 26% and 26% of their mean size; the sign is right in 20, 19 and 20 of 20.", "1/ε with doping or alloying, in rutile, perovskites and MgO, where Al in rutile has only a sign, in r²SCAN+rVV10, PBEsol and the LDA: 7 changes are off by 132%, 122% and 136% of their mean size (mark 50%); the sign is right in 8, 5 and 7 of 10 (mark 80%). That misses. Scored again afterwards, with each polar cell's own permittivity: 7 changes are off by 62%, 72% and 63% of their mean size; the sign is right in 8, 6 and 7 of 10.", "SrTiO₃'s permittivity between ±1 MV/cm at room temperature, from a fit that is probably extrapolated, and which of two directions in rutile a field lowers more, in r²SCAN+rVV10, PBEsol and the LDA: 1 value is off by 39%, 54% and 17%, or with signs 39%, 54% and 17% (mark 30%); the sign is right in 1, 1 and 1 of 1 (mark 100%). That misses.", "Undoped oxides' soft modes at room temperature, in r²SCAN+rVV10, PBEsol and the LDA: 11 values are off by a mean 17%, 27% and 15%, or with signs −14%, −27% and −9% (mark 15%). That misses.", "Undoped oxides' lattice constants at room temperature, in r²SCAN+rVV10, PBEsol and the LDA: 12 values are off by a mean 0.2%, 0.3% and 1.2%, or with signs −0.2%, −0.3% and −1.2% (mark 0.5%). That passes.", "Undoped oxides' optical permittivity, which for the first method is PBEsol's on its structure, in r²SCAN+rVV10, PBEsol and the LDA: 7 values are off by a mean 15%, 16% and 15%, or with signs 15%, 16% and 15% (mark 10%). That misses.", "Undoped oxides' gaps, mostly optical ones, in HSE06, the dielectric-dependent hybrid, r²SCAN+rVV10, PBEsol and the LDA: 18 values are off by a mean 8%, 6%, 29%, 42% and 40%, or with signs −2.6%, 3.0%, −29%, −42% and −40% (mark 10%); 11 changes are off by 38%, 20%, 38%, 48% and 43% of their mean size (mark 50%); the sign is right in 10, 11, 10, 9 and 10 of 11 (mark 80%). That passes.", "A ferroelectric cell's permittivity is that of one frozen domain. So a dopant or strain that makes it more polar can lower it here, and yet raise it at room temperature, by bringing the Curie point nearer. No such permittivity has a check against measurements.", "A finer k-mesh moved a soft mode's force constant by up to 0.1 eV/Å² in rutile, anatase and SrTiO₃, which is about 3% of a permittivity of 100, and 30% of one of 1,000. Equivalent axes can differ by as much. Four cases were repeated whole on finer meshes, which moved their gaps by under 1%.", "In the first 63 repeats in Quantum ESPRESSO, with other potentials, PBEsol's 1/ε differed by a median 3%. Soft crystals differed more: KTaO₃'s permittivity was about 330 here and 2,500 there, and BaO's 109 and 75.", "A doped cell is one arrangement, and not an average over them. So the arrangement, and the cell's shape, can decide the sign of a change, and of a trend with the share.", "The learned potential slightly favours polar forms. Of the first 135 cells that were searched again from another seed, two ended lower, by 1 and 4 meV per formula unit. "], "static_permittivity_along_a_b_c": {"r²SCAN+rVV10": [52.0, 53.9, 23.7], "PBEsol": [59.6, 59.8, 25.0], "LDA": [44.4, 49.2, 23.2]}, "mean_static_permittivity": {"r²SCAN+rVV10": 43.2, "PBEsol": 48.2, "LDA": 38.9}, "optical_permittivity_along_a_b_c": {"PBEsol on the r²SCAN+rVV10 structure": [6.07, 6.47, 5.82], "PBEsol": [6.06, 6.47, 5.82], "LDA": [6.11, 6.57, 5.84]}, "along b (the most polarisable axis in PBEsol)": {"static_permittivity's_numerical_range": {"r²SCAN+rVV10": [52.9, 54.8], "PBEsol": [58.6, 61.2], "LDA": [48.5, 50.0]}, "permittivity_between_fields_of_±1_MV_per_cm": {"r²SCAN+rVV10": 53.3, "PBEsol": 58.6, "LDA": 48.9}, "polarisation_gained_in_each_field_uC_per_cm2": {"r²SCAN+rVV10": [4.73, 4.54], "PBEsol": [5.18, 5.02], "LDA": [4.33, 4.15]}, "energy_stored_in_each_field_J_per_cm3": {"r²SCAN+rVV10": [2.36, 2.23], "PBEsol": [2.57, 2.46], "LDA": [2.17, 2.04]}}, "soft_mode_along_a_b_c_per_cm": {"r²SCAN+rVV10": [69, 155, 353], "PBEsol": [64, 123, 339], "LDA": [144, 177, 358]}, "its_share_of_the_ions'_permittivity": {"r²SCAN+rVV10": [0.13, 0.15, 0.58], "PBEsol": [0.14, 0.11, 0.54], "LDA": [0.13, 0.14, 0.31]}, "the_cell's_lowest_and_highest_optical_vibration_per_cm": {"PBEsol": [64, 3390]}, "gap_eV": {"r²SCAN+rVV10": 2.56, "PBEsol": 2.17, "LDA": 2.16, "HSE06": 3.73, "dielectric-dependent hybrid": 3.65}, "dielectric-dependent_hybrid's_share_of_exact_exchange": 0.163, "space_group": {"r²SCAN+rVV10": "Cm, whose arrangement is itself polar", "PBEsol": "Cm, whose arrangement is itself polar", "LDA": "Cm, whose arrangement is itself polar"}, "a_b_c_A": {"r²SCAN+rVV10": [3.806, 3.796, 9.665], "PBEsol": [3.801, 3.79, 9.681], "LDA": [3.769, 3.756, 9.594]}, "angles_deg": {"r²SCAN+rVV10": [90.2, 90.0, 90.0], "PBEsol": [90.2, 90.0, 90.0], "LDA": [90.1, 90.0, 90.0]}, "volume_per_formula_unit_A3": {"r²SCAN+rVV10": 34.91, "PBEsol": 34.87, "LDA": 33.95}, "mean_polar_shift_of_Ti_along_a_b_c_A": {"r²SCAN+rVV10": [0.0, -0.026, 0.012], "PBEsol": [0.0, -0.026, 0.01], "LDA": [0.0, -0.022, 0.008]}, "polarisation_of_the_ions'_shifts_by_formal_charges_uC_per_cm2": {"r²SCAN+rVV10": 2.5, "PBEsol": 2.3, "LDA": 1.3}, "what_explains_them_in_r²SCAN+rVV10": {"by_element": {"Ti": {"mean_bond_A": 1.942, "shortest_bond_A": 1.876, "coordination": 5.8, "largest_shift_A": 0.13, "mean_PBEsol_born_charge_along_a_b_c_e": [6.06, 6.42, 5.53]}, "Sc": {"mean_bond_A": 2.073, "shortest_bond_A": 2.007, "coordination": 5.9, "largest_shift_A": 0.05, "mean_PBEsol_born_charge_along_a_b_c_e": [3.95, 4.62, 4.13]}, "O": {"largest_shift_A": 0.51, "mean_PBEsol_born_charge_along_a_b_c_e": [-2.92, -3.15, -2.7]}, "H": {"mean_bond_A": 0.975, "shortest_bond_A": 0.975, "coordination": 1.0, "largest_shift_A": 0.51, "mean_PBEsol_born_charge_along_a_b_c_e": [0.39, 0.74, 0.4]}}, "framework's_bonds": {"ideal": 48, "lost": 0, "new": 0}, "valence_edge": {"over_the_mean_potential_at_the_oxygen_cores_eV": 122.37, "elements'_shares": {"O": 0.97}}, "conduction_edge": {"over_the_mean_potential_at_the_oxygen_cores_eV": 124.93, "elements'_shares": {"Ti": 0.97}}}, "changes": {"from": "anatase TiO₂, stress-free", "1000 over the mean static permittivity": {"r²SCAN+rVV10": 2.1, "PBEsol": 1.5, "LDA": 3.3, "methods_agree_on_the_sign": "yes"}, "the permittivity between fields of ±1 MV/cm along the most polarisable axis": {"r²SCAN+rVV10": -4.0, "PBEsol": -4.0, "LDA": -4.2, "methods_agree_on_the_sign": "yes"}, "the gap, in eV": {"r²SCAN+rVV10": 0.01, "PBEsol": 0.03, "LDA": 0.05, "HSE06": 0.04, "dielectric-dependent hybrid": 0.15, "methods_agree_on_the_sign": "too close to tell"}}, "wholly_in_r²SCAN+rVV10": {"method": "The same structure and force constants, with r²SCAN+rVV10's own optical permittivity and Born charges, from finite fields on a k-mesh of their own. In tests in PBEsol, such meshes made the optical permittivity 2 to 3% too low.", "static_permittivity_along_a_b_c": [49.5, 51.4, 22.9], "optical_permittivity_along_a_b_c": [5.46, 5.81, 5.33]}, "r²SCAN+rVV10_structure": {"cell_A": [[3.806, 3.796, -0.006], [3.806, -3.796, 0.006], [0.0, 0.015, -9.665]], "fractional_positions": {"Ti": "0.0006 0.5047 0.5016; 0.4953 0.9994 0.5016; 0.2317 0.2506 0.2544; 0.2438 0.7562 0.7463; 0.7494 0.2506 0.7429; 0.7494 0.7683 0.2544; 0.4972 0.5028 0.9865", "Sc": "0.9946 0.0054 0.9962", "O": "0.0303 0.5283 0.2919; 0.9960 0.5036 0.7022; 0.9962 0.0038 0.7771; 0.4717 0.9697 0.2919; 0.2558 0.2743 0.0553; 0.2427 0.2458 0.4584; 0.4964 0.0040 0.7022; 0.9676 0.0324 0.2184; 0.2544 0.7456 0.5405; 0.2523 0.7477 0.9469; 0.4963 0.5037 0.7850; 0.7433 0.2567 0.5344; 0.7257 0.7442 0.0553; 0.7542 0.7573 0.4584; 0.7390 0.2610 0.9439; 0.5589 0.4411 0.2297", "H": "0.6872 0.3128 0.2325"}}, "run_times": ["a search with the learned potential PET-MAD (25 atoms): 125 s on 16 vCPUs (AMD EPYC).", "a search with the learned potential PET-MAD (25 atoms): 172 s on 32 vCPUs (AMD EPYC).", "PBEsol relaxation in VASP, 7 runs (25 atoms): 146 to 527 s each on 16 vCPUs (AMD EPYC, Intel Xeon).", "PBEsol forces on displaced atoms in VASP, 4 runs (25 atoms): 658 to 1,098 s each on 16 vCPUs (AMD EPYC, Intel Xeon).", "r²SCAN+rVV10 relaxation in VASP (25 atoms): 1,076 s on 16 vCPUs (AMD EPYC).", "PBEsol permittivity and Born charges by perturbation theory in VASP, 2 runs (25 atoms): 735 to 901 s each on 16 vCPUs (AMD EPYC, Intel Xeon).", "r²SCAN+rVV10 forces on displaced atoms in VASP, 4 runs (25 atoms): 614 to 1,262 s each on 16 vCPUs (AMD EPYC, Intel Xeon).", "r²SCAN+rVV10 relaxation under constant forces in VASP, 2 runs (25 atoms): 550 to 757 s each on 16 vCPUs (AMD EPYC, Intel Xeon).", "r²SCAN+rVV10 levels on a fine mesh in VASP (25 atoms): 472 s on 16 vCPUs (AMD EPYC).", "PBEsol relaxation under constant forces in VASP, 2 runs (25 atoms): 150 to 247 s each on 16 vCPUs (AMD EPYC, Intel Xeon).", "PBEsol levels on a fine mesh in VASP, 2 runs (25 atoms): 272 to 439 s each on 16 vCPUs (AMD EPYC).", "LDA relaxation in VASP (25 atoms): 232 s on 16 vCPUs (AMD EPYC).", "LDA forces on displaced atoms in VASP, 3 runs (25 atoms): 88 to 1,080 s each on 16 vCPUs (AMD EPYC, Intel Xeon).", "LDA permittivity and Born charges by perturbation theory in VASP (25 atoms): 733 s on 16 vCPUs (Intel Xeon).", "LDA relaxation under constant forces in VASP, 2 runs (25 atoms): 164 to 173 s each on 16 vCPUs (AMD EPYC, Intel Xeon).", "LDA levels on a fine mesh in VASP (25 atoms): 362 s on 16 vCPUs (AMD EPYC).", "HSE06 single point in VASP (25 atoms): 776 s on 32 vCPUs (AMD EPYC).", "dielectric-dependent hybrid single point in VASP (25 atoms): 630 s on 32 vCPUs (AMD EPYC).", "r²SCAN+rVV10 permittivity and Born charges in finite fields in VASP (25 atoms): 2,924 s on 32 vCPUs (AMD EPYC)."]}